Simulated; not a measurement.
{"formula": "TiCu4Au", "space_group": "F-43m", "property": "Mössbauer parameters", "of": {"nucleus": "197Au"}, "method": {"name": "r²SCAN", "program": "dft", "known_error": "In our tests on ten salts, and no alloy, its splittings missed the measured ones by 0.4 mm/s on average, and by as much where they were small."}, "notes": ["The parameters are for atoms at rest. They are calculated with harder PAW data than usual. Velocities are for the γ ray of 77.3 keV.", "The values leave out spin–orbit coupling."], "structure": {"cell": {"a": 6.793}, "sites": [["Ti", "4a", 0, 0, 0], ["Cu", "16e", 0.6251, 0.6251, 0.6251], ["Au", "4c", 0.25, 0.25, 0.25]], "relaxed_in": "r²SCAN", "starting_structure": "a calculated one from the Alexandria database"}, "values": {"sites": {"Au": {"isomer_shift_mm_per_s": null, "quadrupole_splitting_mm_per_s": 0}}}, "ground_state": {"method": "r²SCAN", "program": "dft", "energy_above_hull_meV_per_atom": 5, "magnetic_order": "none"}, "notes_on_the_results": {"notes": ["At Au the isomer shift comes out as +1.91 mm/s.", "By Löwdin's projections, Au's d orbitals hold 9.64 electrons. These counts move charge from anions to cations, so they compare only between sites with like neighbours, and to about 0.03 electron.", "The isomer shift is against a source in Pt, from the density at the nucleus by a straight line that is fitted to the measured shifts of 12 sites. It misses those by nearly a fifth of their range, so the shift isn't given as a value."]}, "run_times": {"this_property": ["r²SCAN single point with electric field gradients, 2 runs (6 atoms, 800 eV cutoff): 34 s (13×13×13 k-mesh) and 61 s (17×17×17 k-mesh) on 4 vCPUs (AMD EPYC).", "r²SCAN single point (6 atoms, 10×10×10 k-mesh): 15 s on 4 vCPUs (AMD EPYC).", "Together these used 7.3 vCPU-minutes."]}}